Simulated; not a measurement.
{"formula": "Y4AuTe3", "space_group": "Cmmm", "property": "Mössbauer parameters", "of": {"nucleus": "197Au"}, "method": {"name": "r²SCAN+rVV10", "program": "dft", "known_error": "Those of linear gold(I) were 11 to 38% too small, and those of square-planar gold(III) up to 1.9 mm/s off, most of all where the measured one is near zero."}, "notes": ["Spin–orbit coupling is left out, which can move the gradients at and beside Au and Te. In our tests it moved some heavy elements' by next to nothing, and Bi's in Bi₂Se₃ by over half.", "The line was fitted to shifts from −1.47 to +2.45 mm/s, so one outside that range may be further off."], "values": {"sites": {"Au": {"isomer_shift_mm_per_s": null, "quadrupole_splitting_mm_per_s": 2.92, "Vzz_1e21_V_per_m2": 27.0, "asymmetry": 0.34, "Vzz_axis": "along c"}}}, "structure": {"cell": {"a": 8.877, "b": 12.253, "c": 4.186}, "sites": [["Y", "4g", 0.2737, 0, 0], ["Y", "4j", 0, 0.2627, 0.5], ["Au", "2c", 0.5, 0, 0.5], ["Te", "2d", 0, 0, 0.5], ["Te", "4e", 0.25, 0.25, 0]], "relaxed_in": "r²SCAN+rVV10", "starting_structure": "a calculated one from the Alexandria database"}, "ground_state": {"method": "r²SCAN+rVV10", "program": "dft", "energy_above_hull_meV_per_atom": 31, "magnetic_order": "none"}, "notes_on_the_results": {"notes": ["The parameters are for atoms at rest. Velocities are for the γ ray of 77.3 keV. The splitting has the sign of eQVzz, for the ground level's tabulated quadrupole moment Q of +547 mb (Stone, IAEA, INDC(NDS)-0833, 2021).", "At Au the isomer shift comes out as +7.82 mm/s.", "By Löwdin's projections in the DFT code, Au's d orbitals hold 9.52 electrons, and dxy + dx²−y² − (dxz + dyz)/2 − dz² is 0.00, with z along the axis of Vzz. These counts move charge from anions to cations, so they compare only between sites with like neighbours, and to about 0.03 electron. A positive imbalance makes Vzz more positive, but uneven p orbitals, which aren't counted, often outweigh it.", "The isomer shift is against a source in Pt, from the density at the nucleus by a straight line that is fitted to the measured shifts of 12 sites. It misses those by nearly a fifth of their range, so the shift isn't given as a value."]}, "run_times": {"this_property": ["r²SCAN+rVV10 single point with electric field gradients (8 atoms, 1,920 k-points): 2.0 min on 4 vCPUs (Intel Xeon).", "r²SCAN+rVV10 single point with electric field gradients on a coarser k-mesh as a check (8 atoms, 784 k-points): 59 s on 4 vCPUs (Intel Xeon).", "r²SCAN+rVV10 single point (8 atoms, 384 k-points): 25 s on 4 vCPUs (AMD EPYC).", "Together these used 14 vCPU-minutes."]}}